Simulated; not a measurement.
{"formula": "CsRbHgF6", "space_group": "P3m1", "property": "relaxed structure and formation energy", "method": {"name": "r²SCAN", "program": "our DFT code", "known_error": "On oxides and halides in our tests, it missed measured formation enthalpies by 0.07 eV per atom and volumes by 1% on average. Its competing phases and elements may have used any of our builds. Put on one zero, their energies agreed within 0.13 meV per atom in nine of ten, but about one magnetic run in fifty ended in another state."}, "notes": ["A learned potential took the relaxation's first steps, and DFT finished it. No distortion of lower symmetry was looked for, except any that an order of spins or orbitals brings, so the crystal may be unstable against one.", "The values with spin–orbit coupling rest on a further run, with no atom moved and the spins started along c. All the others leave it out. In our tests on six compounds, our DFT code and VASP differed by 0.01 eV per atom on average in the coupling's effect on the formation energy.", "The hull is built from a list of measured and predicted phases of these elements, in the same method. Most of those were relaxed by a learned potential and then loosely by DFT, which in a few left the potential's cell as it was.", "A label such as F1 counts that element's sites, in the structure's order.", "The formation energy is relative to bcc Cs, bcc Rb, solid Hg and F₂ molecules.", "Our list of phases has no other structure of this formula, so none was compared.", "Its gap is called direct or indirect in the zone of the magnetic cell, which is twice as large as the crystal's primitive cell and folds its bands.", "The gap of a halide in r²SCAN is typically 25 to 35% too narrow, by our tests.", "r²SCAN can choose the wrong magnetic order, or give one to a crystal that really has none."], "values": {"formation_energy_eV_per_atom": -2.015, "energy_above_hull_meV_per_atom": 2, "cohesive_energy_eV_per_atom": 2.81, "band_gap_eV": 1.22, "gap_is_direct": false, "least_direct_gap_eV": 1.26, "density_g_per_cm3": 5.35, "volume_Å3_per_atom": 18.39, "magnetic_order": "antiferromagnetic", "kind_of_order_is_decided_in_this_method": true, "net_moment_μB_per_formula_unit": 0.0, "formation_energy_with_spin_orbit_eV_per_atom": -2.028, "band_gap_with_spin_orbit_eV": 1.16, "dimensions_of_bonding": 3, "is_polar": true, "nearest_neighbours_Å": {"Hg–F": 2.08, "Cs–F": 3.01, "Rb–F": 3.04}, "neighbours": {"Cs": "12 F (3 at 3.01, 6 at 3.14 and 3 at 3.15 Å) [CsF₁₂ anticuboctahedron]", "Rb": "12 F (3 at 3.04, 3 at 3.07 and 6 at 3.13 Å) [RbF₁₂ anticuboctahedron]", "Hg": "6 F at 2.08 Å [HgF₆ octahedron, angles 86 to 96°]", "F1": "1 Hg at 2.08 Å, 2 Rb at 3.04 and 3.07 Å and 2 Cs at 3.14 Å", "F2": "1 Hg at 2.08 Å, 2 Cs at 3.01 and 3.15 Å and 2 Rb at 3.13 Å"}, "shortest_distances_of_other_pairs_Å": {"Rb–Hg": 3.86, "Cs–Hg": 3.87}, "lowest_mixture_of_other_formulas": [{"formula": "Cs2HgF6", "space_group": "P6_3mc", "share_of_atoms": 0.5, "formation_energy_eV_per_atom": -2.024, "structure_is_by_analogy": true}, {"formula": "Rb2HgF6", "space_group": "P-3m1", "share_of_atoms": 0.5, "formation_energy_eV_per_atom": -2.011, "structure_is_from": "OQMD"}], "energy_above_that_mixture_meV_per_atom": 2}, "structure": {"cell": {"a": 6.241, "c": 4.905}, "sites": [["Cs", "1a", 0, 0, 0], ["Rb", "1b", "1/3", "2/3", 0.4285], ["Hg", "1c", "2/3", "1/3", 0.7125], ["F", "3d", 0.5017, 0.4983, 0.9326], ["F", "3d", 0.828, 0.172, 0.4818]], "relaxed_in": "r²SCAN", "before_relaxation": {"source": "a calculated one from the Alexandria database", "space_group": "P3m1", "cell": {"a": 6.381, "c": 5.065}, "sites": [["Cs", "1a", 0, 0, 0], ["Rb", "1b", "1/3", "2/3", 0.4356], ["Hg", "1c", "2/3", "1/3", 0.7069], ["F", "3d", 0.5017, 0.4983, 0.9253], ["F", "3d", 0.829, 0.171, 0.481]]}}, "notes_on_the_results": {"notes": ["The relaxed crystal is itself among the listed phases, one from Alexandria."]}, "run_times": {"relaxation_and_ground_state": ["The learned potential PET-MAD, first guess at the structure, which DFT may not use (9 atoms): 12 s on 4 vCPUs (AMD EPYC).", "Our DFT code, r²SCAN single point, 9 runs: from 8 s (9 atoms, 80 k-points, light settings) to 35 s (9 atoms, 288 k-points, spin-polarised) on 4 vCPUs (Intel Xeon), summing to 3.0 min.", "Our DFT code, r²SCAN single point (18 atoms, 144 k-points, spin-polarised): 44 s on 16 vCPUs (Intel Xeon).", "Our DFT code, r²SCAN relaxation (9 atoms, 80 k-points, spin-polarised, 5 steps): 21 s on 4 vCPUs (Intel Xeon).", "Our DFT code, r²SCAN single point with band energies, 3 runs (18 atoms, spin-polarised): from 21 s (24 k-points, bands at 10 k-points) to 81 s (144 k-points, bands at 85 k-points) on 16 vCPUs (Intel Xeon), summing to 2.9 min.", "Our DFT code, r²SCAN+SOC single point with band energies (18 atoms, 24 k-points, bands at 10 k-points): 39 s on 16 vCPUs (Intel Xeon).", "Together these used 83 vCPU-minutes."]}}